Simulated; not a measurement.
{"formula": "Ba2Sr(BO3)2", "space_group": "C2/m", "property": "electric field gradients and quadrupole couplings", "method": {"name": "r²SCAN", "program": "dft", "known_error": "In our tests on 74 crystals, 83 quadrupole couplings of various elements lay typically 10% from the measured ones, and within 25% four times in five, though small ones can be far off."}, "notes": ["The gradients are for atoms at rest. Vzz is the tensor's principal value of largest size. A coupling is the size of eQVzz/h, for the isotope's tabulated quadrupole moment Q (Stone, IAEA, INDC(NDS)-0833, 2021). A site's number counts its element's sites in the structure's order.", "The remaining notes are on the crystal's structure and ground state.", "The gap in r²SCAN is typically 20 to 30% too narrow, by our tests."], "structure": {"cell": {"a": 9.827, "b": 5.492, "c": 6.896, "beta": 119.61}, "sites": [["Ba", "4i", 0.2063, 0, 0.683], ["Sr", "2a", 0, 0, 0], ["B", "4i", 0.4485, 0, 0.2555], ["O", "4i", 0.2882, 0, 0.1666], ["O", "8j", 0.0303, 0.2825, 0.2946]], "relaxed_in": "r²SCAN", "starting_structure": "a calculated one, made by putting other elements into a structure from the Materials Project or the Crystallography Open Database and relaxing it with the learned potential PET-OMat"}, "values": {"sites": {"Ba": {"Vzz_1e21_V_per_m2": 11.0, "asymmetry": 0.16, "isotope": "137Ba", "quadrupole_coupling_size_MHz": 62.9, "highest_NQR_line_MHz": 31.6}, "Sr": {"Vzz_1e21_V_per_m2": -6.42, "asymmetry": 0.45, "isotope": "87Sr", "quadrupole_coupling_size_MHz": 47.3, "highest_NQR_line_MHz": 7.76}, "B": {"Vzz_1e21_V_per_m2": 2.66, "asymmetry": 0.08, "Vzz_axis": "at 89° to its shortest bond (to O)", "isotope": "11B", "quadrupole_coupling_size_MHz": 2.61, "highest_NQR_line_MHz": 1.31}, "O1": {"Vzz_1e21_V_per_m2": -5.59, "asymmetry": 0.57, "isotope": "17O", "quadrupole_coupling_size_MHz": 3.46, "highest_NQR_line_MHz": 0.982}, "O2": {"Vzz_1e21_V_per_m2": -5.54, "asymmetry": 0.73, "isotope": "17O", "quadrupole_coupling_size_MHz": 3.43, "highest_NQR_line_MHz": 0.949}}}, "ground_state": {"method": "r²SCAN", "program": "dft", "energy_above_hull_meV_per_atom": 0, "magnetic_order": "none"}, "notes_on_the_results": {"notes": ["By Löwdin's projections, B's p orbital along the axis of Vzz holds 0.55 electrons, and the two across it 0.65 each on average. These counts move charge from anions to cations, so they compare only between sites with like neighbours, and to about 0.03 electron. In our tests an imbalance of under 0.2 electron followed the gradient poorly."]}, "run_times": {"this_property": ["r²SCAN single point with electric field gradients (11 atoms, 240 k-points): 13 s on 4 vCPUs (AMD EPYC).", "r²SCAN single point (11 atoms, 240 k-points): 20 s on 4 vCPUs (AMD EPYC).", "Together these used 2.2 vCPU-minutes."]}}